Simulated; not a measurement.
{"formula": "Ca2Mg2GeSi", "space_group": "P4mm", "property": "Seebeck coefficient against doping and temperature", "of": {"carriers": "holes"}, "method": {"name": "Boltzmann equation at a constant relaxation time, on HSE06's bands with spin–orbit coupling, as our own script fitted them to its levels and r²SCAN's", "program": "The DFT code and BoltzTraP2 26.3.1", "known_error": "In our tests on 16 doped crystals with gaps under 1 eV in r²SCAN, it missed 66 measured coefficients by 20 μV/K in the median, and nine in ten by under 70."}, "notes": ["BoltzTraP2 interpolated the bands from 567 k-points that symmetry leaves distinct, and misses further points near the edges by about 1 meV.", "The undoped values hang on the gap, and the coefficient above all on the assumption that electrons and holes have the same relaxation time. At 300 K they hold only for a perfect crystal, since a real one's defects can outnumber so few carriers.", "Each mass is that of one parabolic band with as many holes and the same conductivity or Seebeck coefficient. Those are of the holes alone, and count the undoped crystal's own among them.", "While one sign of carrier conducts, the coefficient depends on how the relaxation time changes with energy, and not on its length. The second set of values has scattering in proportion to the density of states, which in doped crystals missed measurements by more, nearly always falling short, and sometimes had the wrong sign.", "The highest power factor is sought among the dopings of 10¹⁷ to 10²¹ per cm³ that give the coefficient the carriers' own sign, and leave the Fermi level within 0.5 eV of the gap.", "Doping only moves the Fermi level in the static crystal's bands, which is crude at 10²¹ per cm³. Phonon drag and polarons are left out, and whether the crystal can be so doped or so heated isn't calculated."], "caution": "Some of these results are doubtful; see the notes after them.", "structure": {"cell": {"a": 4.391, "c": 7.295}, "sites": [["Ca", "1a", 0, 0, 0], ["Ca", "1b", 0.5, 0.5, 0.3086], ["Mg", "2c", 0.5, 0, 0.6554], ["Ge", "1a", 0, 0, 0.4214], ["Si", "1b", 0.5, 0.5, 0.8853]], "relaxed_in": "r²SCAN", "starting_structure": "a calculated one from the Open Quantum Materials Database"}, "values": {"net_doping_per_cm3": [1e+18, 1e+19, 1e+20, 1e+21], "seebeck_coefficient_microvolt_per_K": {"300 K": [537, 343, 173, 34], "600 K": [218, 414, 242, 67], "900 K": [61, 179, 269, 94]}, "seebeck_coefficient_with_scattering_by_density_of_states_microvolt_per_K": {"300 K": [461, 268, 119, 23], "600 K": [163, 359, 198, 47], "900 K": [50, 153, 231, 67]}, "seebeck_coefficient_by_axis_microvolt_per_K": {"a": {"300 K": [537, 343, 173, 34], "600 K": [294, 420, 242, 66], "900 K": [139, 238, 272, 93]}, "c": {"300 K": [472, 294, 167, 95], "600 K": [-615, -514, 297, 184], "900 K": [-471, -491, -202, 264]}}, "conductivity_over_relaxation_time_1e18_per_ohm_m_s": {"300 K": [0.072, 0.71, 6.8, 60], "600 K": [0.2, 0.7, 6.7, 58], "900 K": [1.4, 1.6, 6.4, 54]}, "conductivity_over_relaxation_time_by_axis_1e18_per_ohm_m_s": {"a": {"300 K": [0.11, 1.1, 10, 90], "600 K": [0.27, 1.0, 10, 86], "900 K": [1.8, 2.1, 9.5, 80]}, "c": {"300 K": [0.00024, 0.0022, 0.016, 0.39], "600 K": [0.049, 0.012, 0.025, 0.52], "900 K": [0.54, 0.38, 0.1, 0.8]}}, "undoped_seebeck_coefficient_microvolt_per_K": {"300 K": 71, "600 K": 64, "900 K": 46}, "undoped_seebeck_coefficient_with_scattering_by_density_of_states_microvolt_per_K": {"300 K": 25, "600 K": 21, "900 K": 37}, "undoped_seebeck_coefficient_by_axis_microvolt_per_K": {"a": {"300 K": 208, "600 K": 159, "900 K": 126}, "c": {"300 K": -959, "600 K": -593, "900 K": -468}}, "undoped_conductivity_over_relaxation_time_1e18_per_ohm_m_s": {"300 K": 0.0008, "600 K": 0.18, "900 K": 1.4}, "undoped_conductivity_over_relaxation_time_by_axis_1e18_per_ohm_m_s": {"a": {"300 K": 0.0011, "600 K": 0.24, "900 K": 1.8}, "c": {"300 K": 0.00028, "600 K": 0.068, "900 K": 0.56}}, "undoped_carriers_of_each_sign_per_cm3": {"300 K": 5900000000000000.0, "600 K": 1.5e+18, "900 K": 1.2e+19}, "fermi_level_below_the_valence_band_top_eV": {"300 K": [-0.09, -0.03, 0.04, 0.23], "600 K": [-0.21, -0.13, 0.0, 0.23], "900 K": [-0.23, -0.2, -0.06, 0.21]}, "conductivity_mass_in_electron_masses": {"300 K": [0.39, 0.4, 0.41, 0.47], "600 K": [0.42, 0.42, 0.42, 0.49], "900 K": [0.45, 0.45, 0.45, 0.53]}, "seebeck_mass_in_electron_masses": {"300 K": [1.4, 1.4, 1.6, 1.1], "600 K": [1.5, 1.5, 1.5, 1.1], "900 K": [1.4, 1.4, 1.3, 1.1]}, "highest_power_factor_over_relaxation_time_1e10_W_per_m_K2_s": {"300 K": 23, "600 K": 47, "900 K": 65}, "doping_at_that_power_factor_per_cm3": {"300 K": 2e+20, "600 K": 3e+20, "900 K": 4e+20}, "seebeck_coefficient_at_that_power_factor_microvolt_per_K": {"300 K": 128, "600 K": 164, "900 K": 170}, "gap_of_these_bands_eV": 0.45}, "ground_state": {"method": "r²SCAN", "program": "dft", "energy_above_hull_meV_per_atom": 24, "magnetic_order": "none"}, "notes_on_the_results": {"notes": ["The bands are r²SCAN's, corrected by a fit to HSE06's own levels at 43 k-points. Near the edges the fit misses a point that is left out of it by about 6 meV, on average.", "The bands have a gap of 0.45 eV, against a gap of 0.25 eV in r²SCAN with spin–orbit coupling.", "Within 0.3 eV of their top, the valence bands have maxima at Γ (one valley) and at Γ (one valley, 0.08 eV lower).", "The undoped crystal's own electrons and holes change the coefficient by 10 μV/K or more up to 10¹⁹ per cm³ at 600 K and up to 10²⁰ at 900 K, and the second set's often at heavier doping and lower temperature too. Those values hang on the gap, and on giving electrons and holes the same relaxation time.", "The values without an axis are for grains of all orientations side by side. It can conduct under 5% as well along c as it does at best, so the coefficient there is of little use, and a few carriers of the other sign can set it.", "The remaining notes are on the crystal's structure and ground state.", "In r²SCAN, a gap as narrow as this crystal's is often half the real one, or less."]}, "run_times": {"this_property": ["r²SCAN+SOC single point with band energies, 6 runs (6 atoms, 128 k-points): from 9 s (bands at 35 k-points) to 27 s (bands at 112 k-points) on 16 vCPUs, summing to 99 s.", "r²SCAN+SOC single point with band energies, 2 runs (6 atoms, 128 k-points, bands at 12 k-points): 22 s each on 4 vCPUs (Intel Xeon).", "Gaussian-process model of a hybrid's correction to the bands, 3 runs: 2 to 4 s each on 4 vCPUs, summing to 8 s.", "HSE06+SOC single point with band energies, 2 runs (6 atoms, 75 k-points, light settings): 56 s (bands at 18 k-points) and 70 s (bands at 13 k-points) on 16 vCPUs (AMD EPYC).", "BoltzTraP2, band interpolation and Boltzmann transport (6 atoms, 14 bands, 567 irreducible k-points): 18 s on 4 vCPUs (Intel Xeon).", "BoltzTraP2, band interpolation and search for valleys (6 atoms, 14 bands, 567 irreducible k-points): 16 s on 4 vCPUs (Intel Xeon).", "Together these used 66 vCPU-minutes."]}}